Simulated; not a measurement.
{"formula": "Y5Al4", "space_group": "C2/m", "property": "magnetic moments under pressure", "method": {"name": "r²SCAN, from cells of slightly less and more volume with the shape and atoms relaxed, at 0 K", "program": "dft", "known_error": "In our tests of r²SCAN on three strongly magnetic metals, the net moment's fall with pressure was within 12% of the measured one in two of them, but three times too small in YFe₂, and in 29 crystals whose d ln m/d ln V was 1 or more, another meta-GGA found no magnetic order in half, and typically differed by a factor of two in the rest."}, "caution": "The crystal's structure or ground state is in some doubt; see the notes after the results.", "structure": {"cell": {"a": 10.913, "b": 4.598, "c": 10.236, "beta": 113.28}, "sites": [["Y", "2a", 0, 0, 0], ["Y", "4i", 0.0981, 0, 0.3927], ["Y", "4i", 0.2455, 0, 0.823], ["Al", "4i", 0.3846, 0, 0.3881], ["Al", "4i", 0.4459, 0, 0.1639]], "relaxed_in": "r²SCAN", "starting_structure": "a calculated one from the Alexandria database"}, "values": {"log_moment_slope_with_log_volume": 0.96, "hydrostatic_bulk_modulus_GPa": 58.9}, "ground_state": {"method": "r²SCAN", "program": "dft", "energy_above_hull_meV_per_atom": 20, "magnetic_order": "ferromagnetic"}, "notes_on_the_results": {"notes": ["With 2% less and more volume (steps of 0.02 in ln V), and the shape and atoms relaxed, in the same magnetic order, the pressure changes by +1.22 and −1.14 GPa, which is a bulk modulus of 58.9 GPa. Each 1% of volume changes a by 0.42%, b by 0.21% and c by 0.28%, and the angles too.", "The integral of the spin density's size, which is 0.21 μB per atom, changes by −2.06% when squeezed and by +1.77% when stretched, so d ln m/d ln V is 0.96. The net moment changes by −0.010 and +0.010 μB per formula unit.", "The remaining notes are on the crystal's structure and ground state.", "DFT often gives a metal weak moments that the real one lacks, so this one's may not be real."]}, "run_times": {"this_property": ["r²SCAN relaxation in a fixed cell, 7 runs (9 atoms, 480 k-points, spin-polarised): from 42 s (2 steps) to 75 s (4 steps) on 16 vCPUs (AMD EPYC), summing to 6.6 min."]}}